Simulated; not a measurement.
{"formula": "Cu2ZnGeTeS3", "space_group": "Cm", "property": "effective masses", "method": {"name": "r²SCAN without spin–orbit coupling or phonons, as the bare bands' conductivity masses, averaged over each edge's carriers at 300 K", "program": "The DFT code and BoltzTraP2 26.3.1"}, "notes": ["A carrier's mass is the harmonic mean over directions.", "The distance to the next band is the least at one k-point, among the states within 0.1 eV of the edge.", "The remaining notes are on the crystal's structure and ground state.", "The ground state's two gaps alone don't show whether spin–orbit coupling has inverted the bands.", "r²SCAN puts Cu's and Ag's filled d levels too high, so such a compound's gap is typically 0.6 to 1.1 eV too narrow, and can close."], "caution": "Some of these results are doubtful; see the notes after them.", "values": {"electron_mass_mₑ": 0.18, "electron_masses_by_direction_mₑ": {"along b": 0.16, "at 2° from c": 0.18, "at 2° from the normal to the bc plane": 0.21}, "electron_density_of_states_mass_mₑ": 0.17, "effective_density_of_conduction_states_at_300_K_per_cm3": 1.7e+18, "conduction_bottom_at": "Γ", "distance_to_the_next_conduction_band_eV": 1.26, "hole_mass_mₑ": 0.59, "hole_masses_by_direction_mₑ": {"along b": 0.24, "at 9° from the normal to the ab plane": 1.1, "at 9° from a": 12}, "hole_density_of_states_mass_mₑ": 1.3, "effective_density_of_valence_states_at_300_K_per_cm3": 3.7e+19, "valence_top_at": "Γ", "distance_to_the_next_valence_band_eV": 0.13}, "structure": {"cell": {"a": 7.785, "b": 7.657, "c": 6.694, "beta": 124.89}, "sites": [["Cu", "4b", 0, 0.2198, 0], ["Zn", "2a", 0.4911, 0, 0.457], ["Ge", "2a", 0.9678, 0, 0.4671], ["Te", "2a", 0.3682, 0, 0.7469], ["S", "2a", 0.8589, 0, 0.7168], ["S", "4b", 0.3564, 0.2598, 0.2177]], "relaxed_in": "r²SCAN", "starting_structure": "a calculated one from the Open Quantum Materials Database"}, "ground_state": {"method": "r²SCAN", "program": "dft", "energy_above_hull_meV_per_atom": 52, "magnetic_order": "none"}, "notes_on_the_results": {"notes": ["The gap of these bands, 0.44 eV, is well under HSE06's with spin–orbit coupling, 1.11, so a light band's mass is probably too light."], "on_the_method": {"known_error": "These bands' gap is far from HSE06's, which our tests don't cover, and a light band's mass can then be off by a factor of two or more."}}, "run_times": {"this_property": ["r²SCAN single point with band energies (8 atoms, 128 k-points, bands at 106 k-points): 23 s on 4 vCPUs (AMD EPYC).", "r²SCAN single point with band energies, 4 runs (8 atoms, 128 k-points): from 13 s (bands at 291 k-points) to 20 s (bands at 320 k-points) on 16 vCPUs (AMD EPYC), summing to 63 s.", "BoltzTraP2, band interpolation and Boltzmann transport (8 atoms, 4 bands, 616 irreducible k-points): 9 s on 4 vCPUs (AMD EPYC).", "Together these used 19 vCPU-minutes."]}}